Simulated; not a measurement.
{"formula": "Mn3FeCo4", "space_group": "P4/mmm", "property": "surface energy and work function", "of": {"face": "(1 0 1)", "termination": "half a plane of Fe, with Co at 0.34 Å beneath it as cut"}, "method": {"name": "r²SCAN on a slab", "program": "dft", "known_error": "In our r²SCAN tests on four faces of Fe and Ni, work functions were 0.25 to 1.0 eV too low, and Fe's mean surface energy matched measurement; other magnets' are untested."}, "notes": ["The slab was started in the crystal's magnetic order, and no other was tried at the face.", "The surface stress is rough: in our test on one face of a metal, it went from 0.8 to 1.9 N/m with the mesh and the thickness.", "The moments are sizes, for each element's outermost atoms, however deep those lie. Each is within a sphere whose radius is about 0.4 of its atom's shortest bond, so a change in that bond at the face changes the value by that alone.", "The cut leaves half of one plane on each side, and a face that ends in a whole plane can have very different values.", "The cut breaks 36.0 Mn–Co (2.46 to 2.49 Å), 15.0 Co–Co (2.83 to 2.84 Å), 12.0 Fe–Co (2.44 Å), 9.0 Mn–Mn (2.84 Å), 3.0 Fe–Fe (2.84 Å) and 3.0 Mn–Fe (2.85 Å) bonds per nm², for the two new faces together.", "The slab is bare and stoichiometric. A learned potential (PET-OMat) chose its cut and starting positions, from which r²SCAN relaxed it. A reconstruction may have been missed, and no other thickness was tried.", "The remaining notes are on the crystal's structure and ground state.", "r²SCAN puts the magnetic metals Cr, Fe and Co too low in energy beside many of their compounds, so one that has been made can seem unstable, most of all where that element is among its competing phases.", "r²SCAN can give a metal moments that are too large, or that the real one lacks, and can choose the wrong order.", "r²SCAN's large moments on Mn made several metals' volumes over 5% too large in our tests."], "structure": {"cell": {"a": 2.84, "c": 11.39}, "sites": [["Mn", "1a", 0, 0, 0], ["Mn", "2g", 0, 0, 0.2495], ["Fe", "1b", 0, 0, 0.5], ["Co", "2h", 0.5, 0.5, 0.1241], ["Co", "2h", 0.5, 0.5, 0.3789]], "relaxed_in": "r²SCAN", "starting_structure": "a calculated one from the Alexandria database", "slab": {"atoms": 64, "thickness_A": 11.0, "surface_cell": {"a": 2.84, "b": 23.48, "gamma": 90.0}}}, "values": {"surface_energy_J_per_m2": 2.48, "work_function_eV": 3.92, "tensile_surface_stress_averaged_over_directions_N_per_m": 1.3, "outer_atoms_move_out_from_slab_middle_A": {"Fe": -0.06}, "moment_within_spheres_of_topmost_atoms_μB": {"Fe": 3.18, "Co": 2.1, "Mn": 3.82}, "their_moment_within_spheres_in_the_crystal_μB": {"Fe": 2.96, "Co": 1.13, "Mn": 3.13}}, "ground_state": {"method": "r²SCAN", "program": "dft", "energy_above_hull_meV_per_atom": 48, "magnetic_order": "ferromagnetic"}, "notes_on_the_results": {"notes": ["Another cut of this face gives 2.49 J/m², as the mean of its two sides."]}, "run_times": {"this_property": ["The learned potential PET-OMat, first guess at the structure, which DFT may not use (8 atoms): 9 s on 4 vCPUs (AMD EPYC).", "The learned potential PET-OMat, screening and relaxations of candidate slabs, 3 runs (at most 96 atoms): from 25 s (1 face) to 2.4 min (15 faces) on 16 vCPUs, summing to 3.7 min.", "r²SCAN relaxation in a fixed cell (8 atoms, 169 k-points, spin-polarised, cell with vacuum, 5 steps): 46 s on 4 vCPUs (Intel Xeon 6975P-C).", "r²SCAN relaxation in a fixed cell (32 atoms, 52 k-points, spin-polarised, cell with vacuum, 6 steps): 10 s on one H100 GPU.", "r²SCAN relaxation in a fixed cell, 3 runs (spin-polarised, cell with vacuum): from 4.4 min (32 atoms, 52 k-points, 7 steps) to 8.4 min (64 atoms, 26 k-points, 9 steps) on 16 vCPUs (AMD EPYC), summing to 18 min.", "r²SCAN single point, 3 runs (spin-polarised): from 46 s (8 atoms, 2,300 k-points) to 7.2 min (32 atoms, 100 k-points, cell with vacuum) on 4 vCPUs, summing to 9.6 min.", "r²SCAN single point, 5 runs (spin-polarised): from 48 s (8 atoms, 2,400 k-points) to 6.8 min (64 atoms, 60 k-points, cell with vacuum) on 16 vCPUs (AMD EPYC), summing to 15 min.", "r²SCAN single point (8 atoms, 2,400 k-points, spin-polarised): 14 s on 16 vCPUs (AMD EPYC).", "Together these used 11 vCPU-hours and 10 s of an H100.", "These runs were for 5 cuts of its faces together."]}}